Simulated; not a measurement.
{"formula": "ErCo(CN)6", "space_group": "P6_3/mmc", "property": "refractive index and optical absorption", "method": {"name": "r²SCAN by independent particles, moved to HSE06's gap, without excitons, local fields, phonons or spin–orbit coupling", "program": "our DFT code"}, "notes": ["The 4f electrons of Er are held in the core, so every transition from or to them is missing, and the real crystal can absorb light below these onsets.", "The onsets share the error of HSE06's gap. In our tests on eight compounds of Cr, Fe, Co or Ni without moments, HSE06's gap was always wider than the measured one, by 0.5 to 2.3 eV, about as much as it lay above plain r²SCAN's.", "The remaining notes are on the crystal's structure and ground state.", "Er is calculated as trivalent, with its 4f electrons held in the core, so their moment and levels are left out. Its PAW file is pslibrary's, regenerated with an added f projector that was set by agreement with VASP.", "The gap in r²SCAN is usually too narrow, but the 4f levels that are left out, above all Pr's and Tb's, can really lie inside a wide gap, and make the real one narrower still.", "r²SCAN puts the magnetic metals Cr, Fe and Co too low in energy beside many of their compounds, so this crystal's energy above the hull may be too high."], "caution": "Some of these results are doubtful; see the notes after them.", "values": {"refractive_index_at_long_wavelengths": 1.56, "electronic_permittivity": 2.45, "refractive_index_at_589_nm": 1.59, "refractive_index_at_589_nm_by_polarisation": {"across c": 1.58, "along c": 1.6}, "birefringence_at_long_wavelengths": 0.026, "birefringence_at_589_nm": 0.028, "abbe_number": 39, "onset_of_direct_absorption_at_1_per_μm_eV": 6.45, "onset_above_band_gap_eV": 0.32, "onset_of_direct_absorption_at_10_per_μm_eV": 6.66, "direct_absorption_at_589_nm_per_μm": 0, "efficiency_of_an_ideal_solar_cell_0.5_μm_thick_by_direct_absorption_percent": 0.0}, "structure": {"cell": {"a": 7.368, "c": 12.926}, "sites": [["Er", "2c", "1/3", "2/3", 0.25], ["Co", "2a", 0, 0, 0], ["C", "12k", 0.119, 0.238, 0.0838], ["N", "12k", 0.1921, 0.3842, 0.1369]], "relaxed_in": "r²SCAN", "starting_structure": "a measured one from the Crystallography Open Database"}, "ground_state": {"method": "r²SCAN", "program": "our DFT code", "energy_above_hull_meV_per_atom": 234, "magnetic_order_without_4f_moments": "none"}, "notes_on_the_results": {"notes": ["The shift to HSE06's gap, of 1.43 eV, is probably set by d or f levels. It would then be false for the other transitions, and this spectrum far from the real one.", "Every transition is moved up by 1.43 eV, which makes the least direct gap 6.30 eV, as in HSE06. The band gap in HSE06 is 6.14 eV, and without phonons nothing is absorbed between the two.", "The transition across r²SCAN's least direct gap, at M, is forbidden or nearly so: its Kane energy 2|p|²/m is under 0.01 eV. The first transition at that point whose mean Kane energy is 1 eV or more lies 0.62 eV higher.", "The polarisations' onsets lie close together: their spread, from where one reaches 1 per μm to where all do, is 0.02 eV.", "Up to 13 eV, the mean ε₂, smoothed by 0.1 eV, has peaks of 4.3 at 7.3 eV, 3.8 at 8.3 eV, 5.9 at 9.2 eV and 1.5 at 11.7 eV.", "If this gap lies between the filled and the empty d levels of Co, HSE06 may overstate it, since in pyrite it sets such levels over 1 eV farther apart than GW does (Zhang and Jiang, 2021, Front. Chem. 9, 747972). The onsets would then be too high, and the index too low."], "on_the_method": {"known_error": "In our test on pyrite, in which so large a shift was set by d levels, this method put the edge of absorption over 1 eV too high."}}, "run_times": {"this_property": ["Our DFT code, HSE06 single point with band energies (28 atoms, 18 k-points, bands at 2 k-points): 94 s on 16 vCPUs (AMD EPYC).", "Our DFT code, r²SCAN single point with independent-particle optics (28 atoms, 48 k-points, 216 bands, k·p interpolation between the k-points): 1.8 min on 4 vCPUs (AMD EPYC).", "Our DFT code, r²SCAN single point with independent-particle optics (28 atoms, 48 k-points, 1 k-point for the optics, 86 empty bands): 39 s on 4 vCPUs (AMD EPYC).", "Together these used 35 vCPU-minutes."]}}